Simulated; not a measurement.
{"formula": "BaRhAsF", "space_group": "P4/nmm", "property": "magnetic moments under pressure", "method": {"name": "r²SCAN, from cells of slightly less and more volume with the shape and atoms relaxed, at 0 K", "program": "dft", "known_error": "In our tests of r²SCAN on three strongly magnetic metals, the net moment's fall with pressure was within 12% of the measured one in two of them, but three times too small in YFe₂, and in 29 crystals whose d ln m/d ln V was 1 or more, another meta-GGA found no magnetic order in half, and typically differed by a factor of two in the rest."}, "caution": "The crystal's structure or ground state is in some doubt; see the notes after the results.", "structure": {"origin_choice": 2, "cell": {"a": 4.215, "c": 9.304}, "sites": [["Ba", "2c", 0.25, 0.25, 0.3313], ["Rh", "2a", 0.75, 0.25, 0], ["As", "2c", 0.25, 0.25, 0.8644], ["F", "2b", 0.75, 0.25, 0.5]], "relaxed_in": "r²SCAN", "starting_structure": "a calculated one from the Alexandria database"}, "values": {"log_moment_slope_with_log_volume": 1.94, "hydrostatic_bulk_modulus_GPa": 72.3}, "ground_state": {"method": "r²SCAN", "program": "dft", "energy_above_hull_meV_per_atom": 0, "magnetic_order": "ferromagnetic", "kind_of_order_is_decided_in_this_method": false}, "notes_on_the_results": {"notes": ["With 2% less and more volume (steps of 0.02 in ln V), and the shape and atoms relaxed, in the same magnetic order, the pressure changes by +1.52 and −1.38 GPa, which is a bulk modulus of 72.3 GPa. Each 1% of volume changes a by 0.29% and c by 0.42%.", "The integral of the spin density's size, which is 0.10 μB per atom, changes by −4.46% when squeezed and by +3.31% when stretched, so d ln m/d ln V is 1.94. The net moment changes by −0.018 and +0.014 μB per formula unit.", "The remaining notes are on the crystal's structure and ground state.", "The magnetic order is undecided, since the lowest states are too close to rank with confidence. DFT often gives a metal weak moments that the real one lacks, so this one's may not be real.", "The ground state leaves out spin–orbit coupling, which is strong on Rh, and can change or remove the moments, and with them the order and any gap."]}, "run_times": {"this_property": ["r²SCAN relaxation in a fixed cell, 7 runs (8 atoms, 576 k-points, spin-polarised): from 17 s to 29 s (both of those: 3 steps) on 16 vCPUs (AMD EPYC), summing to 2.5 min."]}}